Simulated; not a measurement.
{"formula": "Ni8PtB2", "space_group": "C2/m", "property": "relaxed structure and formation energy", "method": {"name": "r²SCAN", "program": "dft", "known_error": "On magnetic metals in our tests, it missed measured formation enthalpies by 0.08 eV per atom and volumes by 2% on average. Its competing phases and elements may have used any of our builds. Put on one zero, their energies agreed within 0.13 meV per atom in nine of ten, but about one magnetic run in fifty ended in another state."}, "notes": ["A learned potential took the relaxation's first steps, and DFT finished it. No distortion of lower symmetry was looked for, except any that an order of spins or orbitals brings, so the crystal may be unstable against one.", "The values with spin–orbit coupling rest on a further run, with no atom moved and the spins started along c. All the others leave it out.", "The hull is built from a list of measured and predicted phases of these elements, in the same method. Most of those were relaxed by a learned potential and then loosely by DFT, which in a few left the potential's cell as it was.", "In our tests the cohesive energies of 22 transition metals missed by 0.4 eV per atom on average, and a compound carries its elements' errors in proportion.", "The states at the Fermi level are averaged over about 0.1 eV.", "A label such as Ni1 counts that element's sites, in the structure's order.", "The formation energy is relative to ferromagnetic fcc Ni, fcc Pt and α-rhombohedral B.", "Our list of phases has no other structure of this formula, so none was compared."], "caution": "Some of these results are doubtful; see the notes after them.", "structure": {"cell": {"a": 6.309, "b": 9.413, "c": 3.9, "beta": 103.34}, "sites": [["Ni", "4g", 0, 0.2592, 0], ["Ni", "4i", 0.3981, 0, 0.2089], ["Ni", "8j", 0.2001, 0.1327, 0.585], ["Pt", "2a", 0, 0, 0], ["B", "4h", 0, 0.3181, 0.5]], "relaxed_in": "r²SCAN", "before_relaxation": {"source": "a calculated one from the Alexandria database", "space_group": "C2/m", "cell": {"a": 6.385, "b": 9.506, "c": 3.936, "beta": 103.18}, "sites": [["Ni", "4g", 0, 0.2594, 0], ["Ni", "4i", 0.3973, 0, 0.2091], ["Ni", "8j", 0.1998, 0.1329, 0.5849], ["Pt", "2a", 0, 0, 0], ["B", "4h", 0, 0.3184, 0.5]]}}, "values": {"formation_energy_eV_per_atom": -0.106, "energy_above_hull_meV_per_atom": 98, "cohesive_energy_eV_per_atom": 5.13, "band_gap_eV": 0.0, "states_at_fermi_level_per_eV_per_atom": 0.79, "unenhanced_sommerfeld_coefficient_mJ_per_K2_per_mol_of_atoms": 1.87, "density_g_per_cm3": 10.11, "volume_Å3_per_atom": 10.24, "magnetic_order": "ferromagnetic", "kind_of_order_is_decided_in_this_method": false, "net_moment_μB_per_formula_unit": 0.68, "formation_energy_with_spin_orbit_eV_per_atom": -0.108, "band_gap_with_spin_orbit_eV": 0.0, "dimensions_of_bonding": 3, "is_polar": false, "nearest_neighbours_Å": {"Ni–B": 2.03, "Ni–Pt": 2.44}, "neighbours": {"Ni1": "2 B at 2.03 Å (148° apart), 8 Ni at 2.41 to 2.62 Å and 1 Pt at 2.44 Å", "Ni2": "2 B at 2.07 Å (111° apart), 10 Ni at 2.30 to 2.77 Å and 1 Pt at 2.46 Å", "Ni3": "2 B at 2.05 and 2.13 Å (109° apart), 9 Ni at 2.41 to 2.77 Å and 2 Pt at 2.59 and 2.65 Å", "Pt": "12 Ni at 2.44 to 2.65 Å [cuboctahedron]", "B": "8 Ni at 2.03 to 2.13 Å [BNi₈ square antiprism]"}, "shortest_distances_of_other_pairs_Å": {"Pt–Pt": 3.9}, "lowest_mixture_of_other_formulas": [{"formula": "Ni3B", "space_group": "Pnma", "share_of_atoms": 0.727, "formation_energy_eV_per_atom": -0.241, "structure_is_from": "the Materials Project"}, {"formula": "Ni3Pt", "space_group": "Pm-3m", "share_of_atoms": 0.182, "formation_energy_eV_per_atom": -0.09, "structure_is_from": "the Materials Project"}, {"formula": "NiPt", "space_group": "P4/mmm", "share_of_atoms": 0.091, "formation_energy_eV_per_atom": -0.132, "structure_is_from": "the Materials Project"}], "energy_above_that_mixture_meV_per_atom": 98}, "notes_on_the_results": {"notes": ["The magnetic order is undecided, since the lowest states are too close to rank with confidence. DFT often gives a metal weak moments that the real one lacks, so this one's may not be real.", "Its states at the Fermi level have no value with spin–orbit coupling, since the ground state and the further runs with it and without it don't all have the same net moment, which may or may not be the coupling's doing.", "The moments vanish in a run with spin–orbit coupling, so the magnetic order that is given may exist only without it."]}, "run_times": {"relaxation_and_ground_state": ["The learned potential PET-OMat, first guess at the structure, which DFT may not use (11 atoms): 16 s on 4 vCPUs (AMD EPYC).", "r²SCAN single point, 2 runs (11 atoms): 23 s (324 k-points, light settings) and 44 s (96 k-points, spin-polarised) on 4 vCPUs (Intel Xeon).", "r²SCAN single point, 11 runs: from 6 s to 46 s (both of those: 11 atoms, 324 k-points, spin-polarised, light settings) on 16 vCPUs, summing to 3.2 min.", "r²SCAN relaxation (11 atoms, 360 k-points, spin-polarised, 5 steps): 27 s on 16 vCPUs (AMD EPYC).", "r²SCAN single point with band energies, 2 runs (11 atoms, 896 k-points, bands at 305 k-points, spin-polarised): 81 to 86 s each on 16 vCPUs (Intel Xeon).", "r²SCAN single point with density of states (11 atoms, 175 k-points, 1,400-point k-mesh for the density of states, spin-polarised): 41 s on 16 vCPUs (Intel Xeon).", "r²SCAN+SOC single point with density of states (11 atoms, 175 k-points, 1,400-point k-mesh for the density of states): 63 s on 16 vCPUs (AMD EPYC).", "Together these used 2.3 vCPU-hours."]}}